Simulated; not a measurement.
{"formula": "MgZnTe2", "space_group": "P3m1", "property": "electric field gradients and quadrupole couplings", "method": {"name": "r²SCAN+rVV10", "program": "dft", "known_error": "In our tests on 74 crystals, 83 quadrupole couplings of various elements lay typically 10% from the measured ones, and within 25% four times in five, though small ones can be far off."}, "notes": ["The gradients are for atoms at rest. Vzz is the tensor's principal value of largest size. A coupling is the size of eQVzz/h, for the isotope's tabulated quadrupole moment Q (Stone, IAEA, INDC(NDS)-0833, 2021). A site's number counts its element's sites in the structure's order.", "Spin–orbit coupling is left out, which can move the gradients at and beside Te. In our tests it moved some heavy elements' by next to nothing, and Bi's in Bi₂Se₃ by over half.", "The remaining notes are on the crystal's structure and ground state.", "The gap in r²SCAN+rVV10 is typically 20 to 30% too narrow, by our tests.", "With spin–orbit coupling a gap in r²SCAN+rVV10 is usually too narrow, so it needn't be nearer the real one than the gap without."], "caution": "The crystal's structure or ground state is in some doubt; see the notes after the results.", "structure": {"cell": {"a": 4.411, "c": 7.3}, "sites": [["Mg", "1a", 0, 0, 0], ["Zn", "1b", "1/3", "2/3", 0.4986], ["Te", "1a", 0, 0, 0.3829], ["Te", "1b", "1/3", "2/3", 0.8605]], "relaxed_in": "r²SCAN+rVV10", "starting_structure": "a calculated one from the Alexandria database"}, "values": {"sites": {"Mg": {"Vzz_1e21_V_per_m2": 0.013, "asymmetry": 0.0, "isotope": "25Mg", "quadrupole_coupling_size_MHz": 0.063, "highest_NQR_line_MHz": 0.019}, "Zn": {"Vzz_1e21_V_per_m2": -0.37, "asymmetry": 0.0, "Vzz_axis": "along c (towards a neighbouring Te)", "isotope": "67Zn", "quadrupole_coupling_size_MHz": 1.09, "highest_NQR_line_MHz": 0.326}, "Te1": {"Vzz_1e21_V_per_m2": -12.4, "asymmetry": 0.0}, "Te2": {"Vzz_1e21_V_per_m2": 14.5, "asymmetry": 0.0}}}, "ground_state": {"method": "r²SCAN+rVV10", "program": "dft", "energy_above_hull_meV_per_atom": 27, "magnetic_order": "none"}, "notes_on_the_results": {"notes": ["The remaining notes are on the crystal's structure and ground state.", "Another structure of this formula, one from Alexandria in space group I-42d, lies 11 meV per atom below the crystal."]}, "run_times": {"this_property": ["r²SCAN+rVV10 single point with electric field gradients (4 atoms, 375 k-points): 11 s on 4 vCPUs (AMD EPYC)."]}}